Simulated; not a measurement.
{"formula": "Sr2FeWO6", "space_group": "P-1", "property": "magnetic ordering temperature, exchange couplings and magnons", "method": {"name": "r²SCAN+U (U = 2.5 eV on Fe and 3 eV on W) fit to collinear orders' energies, with a classical Monte Carlo", "program": "The DFT code and UppASD 6.0.2", "known_error": "On oxides and fluorides with a U it was mostly too low, and came within a quarter of the measured ordering temperature for 7 of 9 in our first test but only 1 of 11 in a second, where it gave 0.1 to 2 times the measured one, and it was far too high for a ferromagnetic iodide."}, "notes": ["These values belong to the calculated collinear order, which may well not be the real one, and another order would have others.", "The couplings are from the energies of collinear orders, with the relaxed crystal held. 20 runs were made, in cells of up to 80 atoms. The k-meshes have 8 to 16 points.", "The model leaves out anisotropy, which can hold a collinear order against a small gain.", "The Curie–Weiss temperature is much rougher than an ordering temperature, and can have the wrong sign where couplings compete.", "A coupling's neighbours are the number of such pairs that an atom of its first site has, on average.", "With the same couplings, quantum spins S would have mean-field and Curie–Weiss temperatures (S + 1)/S times as large as these classical ones.", "With a U the couplings and magnons may still be too strong. Classical spins order too low, which can hide that in the temperature.", "An element's sites are numbered as they come in the structure.", "The values leave out spin–orbit coupling.", "The remaining notes are on the crystal's structure and ground state.", "In our tests on oxides, the gap in r²SCAN with a U missed measured ones by 0.5 eV on average, and was about as often too wide as too narrow.", "r²SCAN+U can choose the wrong magnetic order, or give one to a crystal that really has none.", "With a U, an order of the d orbitals can distort a crystal far more than it really does."], "caution": "Some of these results are doubtful; see the notes after them.", "values": {"neel_temperature_K": null, "mean_field_temperature_K": null, "curie_weiss_temperature_K": -12, "model_keeps_the_order": false, "magnon_bandwidth_meV": null, "mean_spins_with_what_they_induce_μB": {"Fe2": 4.0, "Fe1": 4.0}, "chief_couplings": [{"pair": "Fe2–Fe2", "distance_Å": 5.56, "neighbours": 2, "spins": "parallel", "J_meV": -0.84}, {"pair": "Fe2–Fe2", "distance_Å": 5.62, "neighbours": 2, "spins": "opposed", "J_meV": -0.98}, {"pair": "Fe2–Fe2", "distance_Å": 7.91, "neighbours": 2, "spins": "opposed", "J_meV": -2.31}, {"pair": "Fe2–Fe2", "distance_Å": 8.09, "neighbours": 2, "spins": "opposed", "J_meV": -1.01}, {"pair": "Fe1–Fe1", "distance_Å": 5.56, "neighbours": 2, "spins": "parallel", "J_meV": -0.84}, {"pair": "Fe1–Fe1", "distance_Å": 5.62, "neighbours": 2, "spins": "opposed", "J_meV": -0.81}, {"pair": "Fe1–Fe1", "distance_Å": 7.91, "neighbours": 2, "spins": "opposed", "J_meV": -2.35}, {"pair": "Fe1–Fe1", "distance_Å": 8.09, "neighbours": 2, "spins": "opposed", "J_meV": -1.06}, {"pair": "Fe2–Fe1", "distance_Å": 5.62, "neighbours": 2, "spins": "parallel", "J_meV": 0.99}, {"pair": "Fe2–Fe1", "distance_Å": 5.64, "neighbours": 2, "spins": "opposed", "J_meV": 0.87}, {"pair": "Fe2–Fe1", "distance_Å": 5.67, "neighbours": 2, "spins": "parallel", "J_meV": 0.79}, {"pair": "Fe2–Fe1", "distance_Å": 5.69, "neighbours": 2, "spins": "opposed", "J_meV": 0.86}]}, "structure": {"cell": {"a": 5.563, "b": 5.621, "c": 8.093, "alpha": 90.31, "beta": 90.75, "gamma": 90.05}, "sites": [["Sr", "2i", 0.0021, 0.5013, 0.2501], ["Sr", "2i", 0.4978, 0.9963, 0.2497], ["Fe", "1a", 0, 0, 0], ["Fe", "1h", 0.5, 0.5, 0.5], ["W", "1b", 0, 0, 0.5], ["W", "1e", 0.5, 0.5, 0], ["O", "2i", 0.0045, 0.9685, 0.2635], ["O", "2i", 0.2014, 0.7209, 0.5184], ["O", "2i", 0.217, 0.3002, 0.0078], ["O", "2i", 0.2798, 0.1956, 0.491], ["O", "2i", 0.3029, 0.7759, 0.9806], ["O", "2i", 0.493, 0.5313, 0.2364]], "relaxed_in": "r²SCAN+U (U = 2.5 eV on Fe and 3 eV on W)", "starting_structure": "a calculated one from the Materials Project"}, "ground_state": {"method": "r²SCAN+U", "program": "dft", "energy_above_hull_meV_per_atom": 0, "magnetic_order": "antiferromagnetic"}, "notes_on_the_results": {"notes": ["They are fitted to E = −Σ J e·e over pairs of unit vectors, so a positive J favours parallel spins. There are 12 couplings, out to 8.1 Å, which take in those of longer bonds. The fit has no separate term for 2 bonds within that reach, the shortest at 7.91 Å, so their couplings are either missing or taken in by others. The fit misses the energies by 0.04 meV per spin, where those energies span 12 meV per spin.", "All of one atom's couplings add up to: Fe2 +7.06, Fe1 +6.89 meV. In such a sum each counts as positive where it favours this order. In the model, parallel spins lie 5.1 meV per spin above this order, with the structure held.", "Cooled in UppASD, the model ends in a spiral or canted state, 0.40 meV per spin below this order. That gain is 10.2% of the cooled state's energy. In that state the Fe2–Fe1 pairs at 5.64 Å that are opposed in this order have a mean cosine of +0.33, and the Fe2–Fe1 pairs at 5.67 Å that are parallel in this order have a mean cosine of +0.32.", "In a classical Monte Carlo (UppASD) the cooled state orders at 17 K, against 29 K in mean field. Since that state isn't the collinear order that was calculated, neither of its temperatures is given as a value.", "The remaining notes are on the crystal's structure and ground state.", "The crystal's relaxation began in space group C2/m with 20 atoms in the primitive cell, and didn't keep that symmetry.", "The lowest calculated mixture of competing phases rests on the fitted energy of Fe, with which that metal's compounds are usually off by 0.1 eV for each of its atoms, and seldom by over 0.3. Alloys and other metal-rich compounds of Fe are left out in r²SCAN+U, and one of them might lower the mixture."]}, "run_times": {"this_property": ["r²SCAN+U single point, 20 runs (spin-polarised): from 22 s (40 atoms, 16 k-points) to 2.7 min (80 atoms, 8 k-points) on 16 vCPUs, summing to 31 min.", "UppASD, classical Heisenberg Monte Carlo temperature scan with the model's ground state (4 spins and 32 couplings per cell, supercells of some thousands of spins): 27 s on 16 vCPUs (Intel Xeon).", "Together these used 8.3 vCPU-hours."]}}